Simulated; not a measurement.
{"formula": "CdZnO2", "space_group": "Pna2_1", "property": "Seebeck coefficient against doping and temperature", "of": {"carriers": "holes"}, "method": {"name": "Boltzmann equation at a constant relaxation time, on r²SCAN's bands with spin–orbit coupling", "program": "The DFT code and BoltzTraP2 26.3.1", "known_error": "In our tests on 18 doped crystals with gaps under 1 eV in r²SCAN, it missed 76 measured coefficients by 24 μV/K in the median, and nine in ten by under 100."}, "notes": ["BoltzTraP2 interpolated the bands from 123 k-points that symmetry leaves distinct, and misses further points near the edges by about 1 meV.", "The undoped values hang on the gap, and the coefficient above all on the assumption that electrons and holes have the same relaxation time. At 300 K they hold only for a perfect crystal, since a real one's defects can outnumber so few carriers. At 300 K the coefficient can be tens of μV/K off, since the sums count no state over 18 kT from the Fermi level.", "Each mass is that of one parabolic band with as many holes and the same conductivity or Seebeck coefficient. Those are of the holes alone, and count the undoped crystal's own among them.", "The values without an axis are for grains of all orientations side by side.", "While one sign of carrier conducts, the coefficient depends on how the relaxation time changes with energy, and not on its length. The second set of values has scattering in proportion to the density of states, which in doped crystals missed measurements by more, nearly always falling short, and sometimes had the wrong sign.", "Doping only moves the Fermi level in the static crystal's bands, which is crude at 10²¹ per cm³. Phonon drag and polarons are left out, and whether the crystal can be so doped or so heated isn't calculated.", "The remaining notes are on the crystal's structure and ground state.", "The gap of an oxide of Zn, Cd, In or tetravalent Sn in r²SCAN is often half the real one."], "caution": "Some of these results are doubtful; see the notes after them.", "values": {"net_doping_per_cm3": [1e+18, 1e+19, 1e+20, 1e+21], "seebeck_coefficient_microvolt_per_K": {"300 K": [617, 421, 237, 96], "600 K": [20, 515, 340, 164], "900 K": [-207, 71, 383, 207]}, "seebeck_coefficient_with_scattering_by_density_of_states_microvolt_per_K": {"300 K": [488, 299, 146, 51], "600 K": [-434, -225, 234, 105], "900 K": [-226, -306, -175, 133]}, "seebeck_coefficient_by_axis_microvolt_per_K": {"a": {"300 K": [619, 423, 236, 92], "600 K": [46, 514, 337, 162], "900 K": [-199, 90, 382, 206]}, "b": {"300 K": [604, 408, 228, 95], "600 K": [37, 509, 333, 159], "900 K": [-204, 74, 374, 198]}, "c": {"300 K": [639, 441, 251, 102], "600 K": [-31, 526, 354, 175], "900 K": [-218, 45, 395, 221]}}, "conductivity_over_relaxation_time_1e18_per_ohm_m_s": {"300 K": [0.014, 0.14, 1.4, 13], "600 K": [0.034, 0.13, 1.3, 13], "900 K": [0.46, 0.29, 1.2, 12]}, "conductivity_over_relaxation_time_by_axis_1e18_per_ohm_m_s": {"a": {"300 K": [0.016, 0.16, 1.6, 14], "600 K": [0.036, 0.15, 1.4, 14], "900 K": [0.47, 0.3, 1.4, 13]}, "b": {"300 K": [0.017, 0.17, 1.6, 14], "600 K": [0.036, 0.15, 1.4, 13], "900 K": [0.48, 0.3, 1.3, 12]}, "c": {"300 K": [0.0097, 0.098, 1.0, 10], "600 K": [0.03, 0.11, 1.0, 11], "900 K": [0.44, 0.26, 1.1, 10]}}, "undoped_seebeck_coefficient_microvolt_per_K": {"300 K": -678, "600 K": -328, "900 K": -218}, "undoped_seebeck_coefficient_with_scattering_by_density_of_states_microvolt_per_K": {"300 K": -739, "600 K": -341, "900 K": -214}, "undoped_seebeck_coefficient_by_axis_microvolt_per_K": {"a": {"300 K": -666, "600 K": -321, "900 K": -212}, "b": {"300 K": -661, "600 K": -323, "900 K": -216}, "c": {"300 K": -711, "600 K": -343, "900 K": -228}}, "undoped_conductivity_over_relaxation_time_1e18_per_ohm_m_s": {"300 K": 0.00024, "600 K": 0.067, "900 K": 0.52}, "undoped_conductivity_over_relaxation_time_by_axis_1e18_per_ohm_m_s": {"a": {"300 K": 0.00025, "600 K": 0.068, "900 K": 0.53}, "b": {"300 K": 0.00026, "600 K": 0.069, "900 K": 0.54}, "c": {"300 K": 0.00022, "600 K": 0.062, "900 K": 0.5}}, "undoped_carriers_of_each_sign_per_cm3": {"300 K": 1000000000000000.0, "600 K": 3.3e+17, "900 K": 3.1e+18}, "fermi_level_below_the_valence_band_top_eV": {"300 K": [-0.11, -0.05, 0.02, 0.13], "600 K": [-0.28, -0.17, -0.05, 0.11], "900 K": [-0.4, -0.31, -0.14, 0.07]}, "conductivity_mass_in_electron_masses": {"300 K": [2.0, 2.0, 2.0, 2.2], "600 K": [2.1, 2.1, 2.2, 2.2], "900 K": [2.3, 2.3, 2.3, 2.4]}, "seebeck_mass_in_electron_masses": {"300 K": [2.6, 2.6, 2.8, 3.4], "600 K": [3.2, 3.2, 3.2, 3.5], "900 K": [3.3, 3.3, 3.4, 3.4]}, "highest_power_factor_over_relaxation_time_1e10_W_per_m_K2_s": {"300 K": 12, "600 K": 34, "900 K": 51}, "doping_at_that_power_factor_per_cm3": {"300 K": 1e+21, "600 K": 1e+21, "900 K": 1e+21}, "seebeck_coefficient_at_that_power_factor_microvolt_per_K": {"300 K": 96, "600 K": 164, "900 K": 207}, "with_a_coefficient_of_at_least_100_microvolt_per_K": {"highest_power_factor_over_relaxation_time_1e10_W_per_m_K2_s": {"300 K": 12}, "doping_at_that_power_factor_per_cm3": {"300 K": 9e+20}, "seebeck_coefficient_at_that_power_factor_microvolt_per_K": {"300 K": 101}}, "gap_of_these_bands_eV": 0.46}, "structure": {"cell": {"a": 5.896, "b": 6.891, "c": 5.452}, "sites": [["Cd", "4a", 0.0898, 0.1229, 0], ["Zn", "4a", 0.0765, 0.6266, 0.0028], ["O", "4a", 0.0614, 0.6076, 0.3634], ["O", "4a", 0.1004, 0.1423, 0.4069]], "relaxed_in": "r²SCAN", "starting_structure": "a calculated one from the Alexandria database"}, "ground_state": {"method": "r²SCAN", "program": "dft", "energy_above_hull_meV_per_atom": 41, "magnetic_order": "none"}, "notes_on_the_results": {"notes": ["The undoped crystal's own electrons and holes change the coefficient by 10 μV/K or more up to 10¹⁹ per cm³ at 600 K and up to 10²⁰ at 900 K, and the second set's often at heavier doping and lower temperature too. Those values, of which some even have their sign reversed, hang on the gap, and on giving electrons and holes the same relaxation time. r²SCAN usually makes a gap too narrow. HSE06 gives these bands a gap of 1.59 eV.", "The bands have a gap of 0.46 eV, against a gap of 0.48 eV without spin–orbit coupling.", "Within 0.3 eV of their top, the valence bands have maxima at Γ (one valley), at Γ (one valley, 0.04 eV lower) and at Γ (one valley, with one spin, 0.13 eV lower). Where the coupling parts the spins, a valley that is named for a point may lie beside it.", "The highest power factor is sought among the dopings of 10¹⁷ to 10²¹ per cm³ that give the coefficient the carriers' own sign, and leave the Fermi level within 0.5 eV of the gap. At 300, 600 and 900 K it is still rising at one of those limits. At 300 K its coefficient is under 100 μV/K in size, so the carriers' own conduction of heat would leave a poor thermoelectric.", "The remaining notes are on the crystal's structure and ground state.", "Learned potentials relaxed some other structures of this formula and put them higher, and DFT didn't calculate them, so one may still be lower."]}, "run_times": {"this_property": ["r²SCAN+SOC single point with band energies, 4 runs (16 atoms, 96 k-points): from 34 s (bands at 25 k-points) to 53 s (bands at 29 k-points) on 16 vCPUs, summing to 2.8 min.", "BoltzTraP2, band interpolation and Boltzmann transport (16 atoms, 22 bands, 123 irreducible k-points): 14 s on 4 vCPUs (AMD EPYC).", "BoltzTraP2, band interpolation and search for valleys (16 atoms, 22 bands, 123 irreducible k-points): 8 s on 4 vCPUs (AMD EPYC).", "Together these used 47 vCPU-minutes."]}}